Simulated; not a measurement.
{"formula": "InSbS3", "space_group": "C2/m", "property": "band gap under pressure", "method": {"name": "r²SCAN+rVV10, from cells of slightly less and more volume with the shape and atoms relaxed, at 0 K", "program": "dft", "known_error": "In our tests of r²SCAN on nine mostly stiff crystals without moments, the gap's dE/d ln V was on average 1.0 eV from the measured one and its dE/dP 7 meV per GPa, though a soft crystal's error per GPa can be many times that."}, "notes": ["Its molecules, chains or layers are only weakly bound to one another, so the modulus, and any slope per GPa, is rough.", "The slopes leave out spin–orbit coupling, which can change them.", "The remaining notes are on the crystal's structure and ground state.", "The gap in r²SCAN+rVV10 is typically 20 to 30% too narrow, by our tests."], "caution": "Some of these results are doubtful; see the notes after them.", "values": {"gap_slope_with_pressure_meV_per_GPa": -49.7, "gap_slope_with_log_volume_eV": 1.54, "least_direct_gap_slope_with_log_volume_eV": 0.33, "hydrostatic_bulk_modulus_GPa": 31.1}, "structure": {"cell": {"a": 18.943, "b": 3.984, "c": 6.471, "beta": 93.37}, "sites": [["In", "4i", 0.1053, 0, 0.0679], ["Sb", "4i", 0.4043, 0, 0.4342], ["S", "4i", 0.0165, 0, 0.7559], ["S", "4i", 0.1734, 0, 0.4185], ["S", "4i", 0.3317, 0, 0.0951]], "relaxed_in": "r²SCAN+rVV10", "starting_structure": "a calculated one from the Alexandria database"}, "ground_state": {"method": "r²SCAN+rVV10", "program": "dft", "energy_above_hull_meV_per_atom": 99, "band_gap_eV": 1.31, "band_gap_with_spin_orbit_eV": 1.28, "magnetic_order": "none"}, "notes_on_the_results": {"notes": ["With 2% less and more volume (steps of 0.02 in ln V), and the shape and atoms relaxed, the pressure changes by +0.69 and −0.55 GPa, which is a bulk modulus of 31.1 GPa. Each 1% of volume changes a by 0.65%, b by 0.23% and c by 0.12%, and the angles too.", "The r²SCAN+rVV10 gap changes by −33 meV when squeezed and by +29 meV when stretched, so dE/d ln V is 1.54 eV and dE/dP is −49.7 meV per GPa.", "The least direct gap changes by −7 meV when squeezed and by +7 meV when stretched, so its dE/d ln V is 0.33 eV and its dE/dP is −10.7 meV per GPa.", "Its elastic constants didn't settle whether the structure is mechanically stable, and these results are for it with its symmetry kept.", "A slope of under 1 eV in the volume is within the method's error, so even its sign is unsure.", "The remaining notes are on the crystal's structure and ground state.", "The crystal lies 99 meV per atom above another structure of this formula, one from the Materials Project in space group Pnma."]}, "run_times": {"this_property": ["r²SCAN+rVV10 relaxation in a fixed cell, 9 runs (10 atoms, 160 k-points): from 12 s (3 steps) to 42 s (7 steps) on 16 vCPUs (AMD EPYC), summing to 2.9 min.", "r²SCAN+rVV10 single point with band energies, 3 runs (10 atoms, 36 k-points): from 13 s (bands at 50 k-points) to 14 s (bands at 46 k-points) on 4 vCPUs (AMD EPYC), summing to 41 s.", "Together these used 49 vCPU-minutes."]}}